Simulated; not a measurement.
{"formula": "Na3Co(NO2)6", "space_group": "R-3", "property": "orbital make-up of the electronic states", "method": {"name": "r²SCAN+U (U = 2.3 eV on Co), with Löwdin's projections of the states", "program": "our DFT code", "known_error": "In our tests on eleven compounds of Cr to Ni, VASP's U, which acts on other orbitals than our DFT code's, gave the d states 1 to 9 points more of the valence edge, in one made the lowest empty state another band's, and moved the d states' centre up by up to 0.4 eV and the anion's p down by up to 0.6 in the five where those were compared, while another choice of orbitals often changes a share by 10 to 60% of itself."}, "notes": ["Our DFT code projects the states on free atoms' orbitals, made orthogonal by Löwdin's method, and our own script averages over energy, so counts and shares are approximate.", "A shell's centre is the mean energy of the middle 80% of its filled states, over all its element's atoms, and its marks are the means around their 10% and 90% points. Its count includes its share of the bonds, so a formally empty shell has one too.", "What a shell has below the lowest energy that is counted, as in the 2s bands of N, O and F, is left out, so its count can be short.", "Energies are from the valence-band top, and states are counted down to −12 eV. A shell may have gaps between its marks, so its centre is a mean and needn't be a level. Weight in a distant band can pull a mark far out, and the centre too.", "The U lowers the filled states of the shell that it acts on and raises the empty ones, so these figures depend on its size.", "The shares of the highest filled and the lowest empty state are means over any states that are degenerate with them. Those within 0.3 eV can differ, since a flatter band nearby can outweigh that state.", "The rest of the states lies in shells that aren't named, such as most elements' outer s, or in no orbital, as between the atoms. Most metals' empty p shells aren't projected on, so their neighbours' counts and shares take in part of that weight.", "The remaining notes are on the crystal's structure and ground state.", "In a compound of low-spin Fe, Co or Ni without moments, the gap in r²SCAN+U can be too wide as well as too narrow."], "structure": {"cell": {"a": 7.812, "c": 14.705}, "sites": [["Na", "3a", 0, 0, 0], ["Na", "6c", 0, 0, 0.2345], ["Co", "3b", 0, 0, 0.5], ["N", "18f", 0.0888, 0.539, 0.2399], ["O", "18f", 0.0717, 0.5348, 0.8002], ["O", "18f", 0.0893, 0.5285, 0.3231]], "relaxed_in": "r²SCAN+U (U = 2.3 eV on Co)", "starting_structure": "a measured one from the Crystallography Open Database"}, "values": {"filled_shells": {"Co 3d": {"electrons_per_atom": 7.5, "centre_eV": -1.88, "lower_mark_eV": -4.5, "upper_mark_eV": -1.1}, "N 2p": {"electrons_per_atom": 2.6, "centre_eV": -7.08, "lower_mark_eV": -9.3, "upper_mark_eV": -4.1}, "O 2p": {"electrons_per_atom": 4.5, "centre_eV": -3.56, "lower_mark_eV": -8.3, "upper_mark_eV": -0.7}}, "shares_within_0.3_eV_of_the_valence_band_top_percent": {"O 2p": 73, "N 2p": 15, "Co 3d": 1, "the rest": 12}, "shares_within_0.3_eV_of_the_conduction_band_bottom_percent": {"O 2p": 31, "Co 3d": 29, "N 2p": 28, "the rest": 11}, "shares_of_the_highest_filled_state_percent": {"O 2p": 73, "N 2p": 15, "the rest": 11}, "shares_of_the_lowest_empty_state_percent": {"Co 3d": 41, "O 2p": 23, "N 2p": 22, "the rest": 14}}, "ground_state": {"method": "r²SCAN+U", "program": "our DFT code", "energy_above_hull_meV_per_atom": 123, "magnetic_order": "none"}, "run_times": {"this_property": ["Our DFT code, r²SCAN+U single point with density of states (22 atoms, 4×4×4 k-mesh, 9×9×9 k-mesh for the density of states): 22 s on 16 vCPUs (AMD EPYC)."]}}